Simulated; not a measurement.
{"formula": "Ce2PS", "space_group": "I4_1/amd", "property": "relaxed structure and formation energy", "method": {"name": "r²SCAN", "program": "dft", "known_error": "On compounds other than oxides and halides in our tests, it missed measured formation enthalpies by 0.06 eV per atom and volumes by 1.6% on average. Its competing phases and elements may have used any of our builds. Put on one zero, their energies agreed within 0.13 meV per atom in nine of ten, but about one magnetic run in fifty ended in another state."}, "notes": ["A learned potential took the relaxation's first steps, and DFT finished it. No distortion of lower symmetry was looked for, except any that an order of spins or orbitals brings, so the crystal may be unstable against one.", "The hull is built from a list of measured and predicted phases of these elements, in the same method. Most of those were relaxed by a learned potential and then loosely by DFT, which in a few left the potential's cell as it was.", "The states at the Fermi level are averaged over about 0.1 eV.", "The formation energy is relative to fcc Ce, black P (measured enthalpies usually start from red P or else from white P, which lies higher) and orthorhombic S₈.", "r²SCAN leaves the 4f electron of trivalent Ce at the Fermi level, which can make an insulator a metal. A partly filled 4f shell has several states in r²SCAN, and a calculation can end in one that is up to 0.1 eV per atom above the lowest.", "r²SCAN can give a metal moments that are too large, or that the real one lacks, and can choose the wrong order.", "The moment on Ce is the spin alone, without the orbital moment, which opposes the spin and is usually larger."], "caution": "Some of these results are doubtful; see the notes after them.", "structure": {"origin_choice": 2, "cell": {"a": 5.879, "c": 11.773}, "sites": [["Ce", "8e", 0, 0.25, 0.1226], ["P", "4a", 0, 0.75, 0.125], ["S", "4b", 0, 0.25, 0.375]], "relaxed_in": "r²SCAN", "before_relaxation": {"source": "a calculated one, made by putting other elements into a structure from the Materials Project or the Crystallography Open Database and relaxing it with the learned potential PET-OMat", "space_group": "I4_1/amd", "origin_choice": 2, "cell": {"a": 5.74, "c": 11.498}, "sites": [["Ce", "8e", 0, 0.25, 0.1245], ["P", "4a", 0, 0.75, 0.125], ["S", "4b", 0, 0.25, 0.375]]}}, "values": {"formation_energy_eV_per_atom": -2.106, "energy_above_hull_meV_per_atom": 0, "cohesive_energy_eV_per_atom": 5.68, "band_gap_eV": 0.0, "states_at_fermi_level_per_eV_per_atom": 0.52, "unenhanced_sommerfeld_coefficient_mJ_per_K2_per_mol_of_atoms": 1.22, "density_g_per_cm3": 5.6, "volume_Å3_per_atom": 25.44, "magnetic_order": "antiferromagnetic", "kind_of_order_is_decided_in_this_method": false, "net_moment_μB_per_formula_unit": 0.0, "dimensions_of_bonding": 3, "is_polar": false, "nearest_neighbours_Å": {"Ce–P": 2.91, "Ce–S": 2.94}, "neighbours": {"Ce": "3 P (1 at 2.91 and 2 at 2.94 Å) and 3 S (2 at 2.94 and 1 at 2.97 Å) [CeP₃S₃ octahedron]", "P": "6 Ce (2 at 2.91 and 4 at 2.94 Å)", "S": "6 Ce (4 at 2.94 and 2 at 2.97 Å)"}, "lowest_mixture_of_other_formulas": [{"formula": "Ce3PS2", "space_group": "Immm", "share_of_atoms": 0.6, "formation_energy_eV_per_atom": -2.194, "structure_is_from": "Alexandria"}, {"formula": "Ce4P3S", "space_group": "Cmmm", "share_of_atoms": 0.4, "formation_energy_eV_per_atom": -1.951, "structure_is_from": "Alexandria"}], "energy_above_that_mixture_meV_per_atom": -9}, "notes_on_the_results": {"notes": ["Through its 3 P and 3 S, Ce shares edges with 12 Ce, and corners with 6 Ce (Ce–P/S–Ce 179 to 180°).", "Another structure of this formula, one built by analogy with a form of U₂PS, in space group R-3m, lies 2 meV per atom above the crystal, which counts as a tie, and has nearly the same volume.", "The relaxed crystal is itself among the listed phases, one built by analogy with a form of U₂PS.", "The magnetic order is undecided, since the lowest states are too close to rank with confidence."]}, "run_times": {"relaxation_and_ground_state": ["r²SCAN single point, 11 runs (spin-polarised): from 26 s (8 atoms, 75 k-points) to 4.2 min (8 atoms, 147 k-points, light settings) on 4 vCPUs (Intel Xeon), summing to 17 min.", "r²SCAN single point, 4 runs (16 atoms, 72 k-points, spin-polarised, light settings): 32 to 48 s each on 16 vCPUs (Intel Xeon), summing to 2.5 min.", "r²SCAN relaxation (8 atoms, 200 k-points, spin-polarised, 6 steps): 1.8 min on 16 vCPUs (Intel Xeon).", "r²SCAN single point (8 atoms, 147 k-points, light settings): 8 s on 4 vCPUs (Intel Xeon).", "r²SCAN single point with band energies (8 atoms, 432 k-points, bands at 105 k-points, spin-polarised): 82 s on 16 vCPUs (Intel Xeon).", "Together these used 2.7 vCPU-hours."]}}